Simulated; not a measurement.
{"formula": "Ba2AuGe3", "space_group": "Fmmm", "property": "electric field gradients and quadrupole couplings", "method": {"name": "r²SCAN", "program": "dft", "known_error": "These runs use's own PAW data, which differ from the ground state's."}, "notes": ["The gradients are for atoms at rest. Vzz is the tensor's principal value of largest size. A coupling is the size of eQVzz/h, for the isotope's tabulated quadrupole moment Q (Stone, IAEA, INDC(NDS)-0833, 2021). A site's number counts its element's sites in the structure's order.", "Spin–orbit coupling is left out, which can move the gradients at and beside Au. In our tests it moved some heavy elements' by next to nothing, and Bi's in Bi₂Se₃ by over half."], "caution": "Some of these results are doubtful; see the notes after them.", "structure": {"cell": {"a": 8.826, "b": 9.942, "c": 15.248}, "sites": [["Ba", "8f", 0.25, 0.25, 0.25], ["Ba", "8h", 0, 0.2469, 0], ["Au", "8i", 0, 0, 0.3335], ["Ge", "8i", 0, 0, 0.1643], ["Ge", "16n", 0.2482, 0, 0.0822]], "relaxed_in": "r²SCAN", "starting_structure": "a calculated one, made by putting other elements into a structure from the Materials Project or the Crystallography Open Database and relaxing it with the learned potential PET-OMat"}, "values": {"sites": {"Ba1": {"Vzz_1e21_V_per_m2": -4.27, "asymmetry": 0.78, "isotope": "137Ba", "quadrupole_coupling_size_MHz": 24.4, "highest_NQR_line_MHz": 13.4}, "Ba2": {"Vzz_1e21_V_per_m2": 2.56, "asymmetry": 0.84, "isotope": "137Ba", "quadrupole_coupling_size_MHz": 14.6, "highest_NQR_line_MHz": 8.12}, "Au": {"Vzz_1e21_V_per_m2": 34.3, "asymmetry": 0.04, "Vzz_axis": "along b", "isotope": "197Au", "quadrupole_coupling_size_MHz": 454, "highest_NQR_line_MHz": 227}, "Ge1": {"Vzz_1e21_V_per_m2": -7.49, "asymmetry": 0.84, "isotope": "73Ge", "quadrupole_coupling_size_MHz": 35.5, "highest_NQR_line_MHz": 5.57}, "Ge2": {"Vzz_1e21_V_per_m2": -6.92, "asymmetry": 0.95, "isotope": "73Ge", "quadrupole_coupling_size_MHz": 32.8, "highest_NQR_line_MHz": 5.04}}}, "ground_state": {"method": "r²SCAN", "program": "dft", "energy_above_hull_meV_per_atom": 0, "magnetic_order": "none"}, "notes_on_the_results": {"notes": ["By Löwdin's projections in the DFT code, Au's d orbitals hold 9.62 electrons, and dxy + dx²−y² − (dxz + dyz)/2 − dz² is −0.05, with z along the axis of Vzz. These counts move charge from anions to cations, so they compare only between sites with like neighbours, and to about 0.03 electron. A positive imbalance makes Vzz more positive, but uneven p orbitals, which aren't counted, often outweigh it.", "The gradient at Au is less sure than the known error says. Those of linear gold(I) were 11 to 38% too small, and those of square-planar gold(III) up to 1.9 mm/s off, most of all where the measured one is near zero.", "At Ba1, Ba2, Ge1 and Ge2, a coarser mesh of k-points may change the gradient by up to a quarter, or by 0.04 × 10²¹ V/m² where it is small.", "Where the asymmetry is near 1, Vzz's sign and axis say little."]}, "run_times": {"this_property": ["r²SCAN single point with electric field gradients (12 atoms, 600 k-points): 2.3 min on 4 vCPUs (Intel Xeon).", "r²SCAN single point with electric field gradients on a coarser k-mesh as a check (12 atoms, 288 k-points): 45 s on 4 vCPUs (Intel Xeon).", "r²SCAN single point (12 atoms, 288 k-points): 19 s on 16 vCPUs (AMD EPYC).", "Together these used 17 vCPU-minutes."]}}